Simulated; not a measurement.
{"formula": "AuV3O9", "space_group": "C2/c", "property": "lattice thermal conductivity", "of": {"temperature_K": 300}, "method": {"name": "harmonic phonons by finite displacements in r²SCAN", "program": "Our DFT code for the forces and phonopy 4.13 for the interpolation, with our own scripts for the force constants and sums", "known_error": "In our tests of r²SCAN, 11 of 136 crystals with a measured structure had an imaginary mode, and in 7 crystals whose lowest mode was at 20i to 73i cm⁻¹, VASP's lay within 9 cm⁻¹ of it."}, "notes": ["Wavevectors q are in the reciprocal axes of the conventional cell.", "The values leave out spin–orbit coupling.", "The remaining notes are on the crystal's structure and ground state.", "In our tests on compounds of Rh, Ir, Pd, Pt or Au with oxygen or a halogen, the gap in r²SCAN was typically 30 to 50% narrower than HSE06's, which may itself be too wide.", "With spin–orbit coupling a gap in r²SCAN is usually too narrow, so it needn't be nearer the real one than the gap without."], "caution": "Some of these results are doubtful; see the notes after them.", "values": {"conductivity_W_per_m_K": null}, "structure": {"cell": {"a": 13.985, "b": 7.355, "c": 9.844, "beta": 122.24}, "sites": [["Au", "4c", 0.25, 0.25, 0], ["V", "4e", 0, 0.5008, 0.25], ["V", "8f", 0.102, 0.1388, 0.1592], ["O", "4a", 0, 0, 0], ["O", "8f", 0.049, 0.3644, 0.1568], ["O", "8f", 0.1024, 0.3692, 0.8965], ["O", "8f", 0.1334, 0.05, 0.3252], ["O", "8f", 0.2284, 0.1524, 0.1687]], "relaxed_in": "r²SCAN", "starting_structure": "a calculated one from the Alexandria database"}, "ground_state": {"method": "r²SCAN", "program": "our DFT code", "energy_above_hull_meV_per_atom": 46, "magnetic_order": "none"}, "notes_on_the_results": {"notes": ["No conductivity was calculated, since the Boltzmann equation needs every phonon to be real.", "There are imaginary modes at 3 of the 6 wavevectors that were calculated. The lowest calculated mode is 40i cm⁻¹ at q = (1/2, 1/2, 1/2). It has 95% of its kinetic energy on O. O moves furthest. So the crystal would distort at 0 K, unless zero-point motion prevents it. Heat can make such a structure stable, which harmonic phonons can't show."]}, "run_times": {"this_property": ["Our DFT code, r²SCAN single point, 192 runs: from 18 s (26 atoms, 96 k-points) to 2.5 min (52 atoms, 48 k-points) on 16 vCPUs, summing to 3.9 h.", "Our DFT code, r²SCAN DFPT permittivity and Born charges with their ground state (26 atoms, 36 k-points, further k-points of its own for the field's response): 29 s on 16 vCPUs (Intel Xeon).", "phonopy, phonon spectrum and thermal properties from given force constants (26 atoms): 14 s on 4 vCPUs (AMD EPYC).", "phonopy, phonon density of states from given force constants (26 atoms): 6 s on 4 vCPUs (AMD EPYC).", "Together these used 63 vCPU-hours."]}}